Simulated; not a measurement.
{"formula": "Sr2NiWO6", "space_group": "I4/m", "property": "band gap and magnetic moments under pressure", "method": {"name": "r²SCAN+U (U = 2.4 eV on Ni and 3 eV on W), from cells of slightly less and more volume with the shape and atoms relaxed, at 0 K", "program": "dft", "known_error": "In our tests of r²SCAN on nine mostly stiff crystals without moments, the gap's dE/d ln V was on average 1.0 eV from the measured one and its dE/dP 7 meV per GPa, though a soft crystal's error per GPa can be many times that, and those tests say nothing of a magnet's slopes."}, "notes": ["The slopes leave out spin–orbit coupling, which can change them.", "The remaining notes are on the crystal's structure and ground state.", "In our tests on oxides of divalent Mn or Ni, the gap in r²SCAN with a U was mostly too narrow, by up to 1.8 eV.", "r²SCAN+U can choose the wrong magnetic order, or give one to a crystal that really has none."], "caution": "Some of these results are doubtful; see the notes after them.", "structure": {"cell": {"a": 5.555, "c": 7.967}, "sites": [["Sr", "4d", 0, 0.5, 0.25], ["Ni", "2a", 0, 0, 0], ["W", "2b", 0, 0, 0.5], ["O", "4e", 0, 0, 0.2591], ["O", "8h", 0.2221, 0.2961, 0]], "relaxed_in": "r²SCAN+U (U = 2.4 eV on Ni and 3 eV on W)", "starting_structure": "a measured one from the Crystallography Open Database"}, "values": {"gap_slope_with_pressure_meV_per_GPa": null, "gap_slope_with_log_volume_eV": null, "least_direct_gap_slope_with_log_volume_eV": null, "log_moment_slope_with_log_volume": null, "hydrostatic_bulk_modulus_GPa": null}, "ground_state": {"method": "r²SCAN+U", "program": "dft", "energy_above_hull_meV_per_atom": 0, "band_gap_eV": 3.5, "band_gap_with_spin_orbit_eV": 3.45, "magnetic_order": "antiferromagnetic"}, "notes_on_the_results": {"notes": ["Under pressure the cell's shape doesn't follow smoothly, so the numbers that follow may be far off, and don't count as results. With 2% less and more volume (steps of 0.02 in ln V), and the shape and atoms relaxed, in the same magnetic order, the pressure changes by +3.39 and −3.21 GPa, which is a bulk modulus of 165 GPa. Each 1% of volume changes a by 0.29% and c by 0.42%. The r²SCAN+U gap changes by −19 meV when squeezed and by +47 meV when stretched. Those make no single slope. The squeezed side alone gives a dE/d ln V of 0.94 eV and the stretched side 2.33, and neither counts as a result. The least direct gap changes by −25 meV when squeezed and by +30 meV when stretched, so its dE/d ln V is 1.39 eV and its dE/dP is −8.4 meV per GPa. The integral of the spin density's size, which is 0.20 μB per atom, changes by +0.04% when squeezed and by −0.05% when stretched, so d ln m/d ln V is −0.02.", "Its elastic constants didn't settle whether the structure is mechanically stable, and these results are for it with its symmetry kept."]}, "run_times": {"this_property": ["r²SCAN+U relaxation in a fixed cell, 11 runs (20 atoms, 168 k-points, spin-polarised): from 45 s (3 steps) to 2.4 min (10 steps) on 16 vCPUs (AMD EPYC), summing to 16 min.", "r²SCAN+U single point with band energies, 3 runs (20 atoms, 168 k-points, spin-polarised): from 27 s to 31 s (both of those: bands at 54 k-points) on 16 vCPUs (AMD EPYC), summing to 85 s.", "Together these used 4.7 vCPU-hours."]}}